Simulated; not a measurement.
{"material": "Mg on 6H-SiC(000-1)", "family": "contacts to silicon carbide", "design": {"semiconductor": "6H-SiC", "face": "(000-1)", "contact": "Mg"}, "name": "Mg on 6H-SiC(000-1)", "semiconductor": "6H-SiC", "semiconductor_face": "(000-1)", "contact": "Mg", "contact_structure": "hcp", "contact_space_group": "P6_3/mmc", "spin": "none, so any magnetic order is left out", "terminating_element": null, "segregated_element": null, "method": "Periodic cells of alternating semiconductor and contact, each with two interfaces and its own orientation of the contact, which takes the strain. The learned potential PET-MAD chose each cell's endings and arrangement. Our DFT code then relaxed all but the semiconductor's middle in r²SCAN (PAW, 480 eV). A barrier joins r²SCAN's Fermi level to the bulk's HSE06 band edges through the electrostatic potential in that middle, with spin–orbit coupling in the valence edge. It is the named face's, and the interface energy is the mean of that face's and the opposite one's. The interface energy is against the bulk semiconductor and the strained contact, whose strain energy is the learned potential's, at the chemical potentials given, which are in the middle of any range that is left free, and against the pure element for any added atoms. That with no reservoir has each cell at the potentials that favour it least, of those that the two crystals allow. A relaxation has settled once its forces are under 0.12 eV/Å and the next step promises under 0.03 eV, or once they are under 0.35 eV/Å and two steps have gained under 0.03 eV.", "check_against_measurements": {"summary": "This method failed its comparison with measurements on such contacts. Against 8 published barriers of cleanly laid or reacted contacts on bare 6H-SiC, it was 0.39 eV off (root mean square), and 0.18 eV too high on average. Seven more, on oxygen-covered 3C-SiC, were 0.71 eV too low. Over all 15, the difference between two contacts was 0.51 eV off, which is worse than the 0.41 eV of predicting none, and had the right sign in only 12 of 23 pairs that differ by 0.2 eV or more. Most compounds, and interface energies, are unchecked. The calculated gaps are 0.11 to 0.14 eV under the measured ones in Hara's thesis (Kyoto University). So these values are this method's, and aren't known to be a real contact's.", "properties": {}}, "notes": ["on this polar face the barrier is rough, as the potential's slope in the semiconductor's middle is followed in a straight line to the face", "every interface is clean and at 0 K; the search lets the outer 3 to 4 Å of each crystal mix, which for a reactive metal can take up most or all of the contact, as that may be only 11 Å thick", "the search is short and can miss the lowest arrangement, and the barriers have no image lowering or band bending", "the k-mesh is shifted to leave out the zone's centre, so states at a band's very edge aren't sampled; a negative barrier means that the Fermi level lies in the band, and its size is rough", "VASP supplied the band edges' small steps from the k-mesh to the true extrema, and the spin–orbit shift", "the search could add or remove outer atoms, so the element that meets the contact needn't be the one that usually ends this face"], "electron_barrier_eV": 0.88, "hole_barrier_eV": 2.03, "hse06_band_gap_eV": 2.91, "interface_energy_J_per_m2": 1.09, "interface_energy_with_no_reservoir_J_per_m2": 1.09, "values_are": "means over the cells", "cells_without_a_result": 0, "barrier_standard_error_eV": 0.16, "barrier_standard_error_is": "from the 0.27 eV by which such a contact's cells usually scatter", "chemical_potentials_against_the_elements_eV": {"Si": -0.36, "C": -0.36, "Mg": 0.0}, "cells": [{"contact_face": "(10-10)", "contact_strains_percent": [3.4, -3.3], "area_angstrom2": 32.8, "formula": "C36Mg20Si36", "electron_barrier_eV": 0.78, "hole_barrier_eV": 2.13, "interface_energy_J_per_m2": 1.05, "rough_electron_barrier_at_the_opposite_face_eV": 0.68, "k_mesh": [6, 6, 1], "largest_force_eV_per_angstrom": 0.085, "relaxation_settled": true, "thickest_mixed_layer_angstrom": 0.0, "contact_atoms": 20, "contact_atoms_over_3.6_angstrom_from_the_semiconductors": 12, "structure_from_the_learned_potential": {"lattice_angstrom": [[6.153, 0.0, 0.0], [3.077, 5.329, 0.0], [-1.547, 0.852, 35.144]], "species": ["Mg", "Mg", "Mg", "Mg", "Mg", "Mg", "Si", "Si", "Si", "Si", "C", "C", "C", "C", "Si", "Si", "Si", "Si", "C", "C", "C", "C", "Si", "Si", "Si", "Si", "C", "C", "C", "C", "Si", "Si", "Si", "Si", "C", "C", "C", "C", "Si", "Si", "Si", "Si", "C", "C", "C", "C", "Si", "Si", "Si", "Si", "C", "C", "C", "C", "Si", "Si", "Si", "Si", "C", "C", "C", "C", "Si", "Si", "Si", "Si", "C", "C", "C", "C", "Si", "Si", "Si", "Si", "C", "C", "C", "C", "Mg", "Mg", "Mg", "Mg", "Mg", "Mg", "Mg", "Mg", "Mg", "Mg", "Mg", "Mg", "Mg", "Mg"], "cartesian_positions_angstrom": [[4.622, 4.448, -15.279], [6.161, 1.783, -15.279], [3.08, 3.555, -12.64], [4.618, 0.89, -12.64], [1.542, 0.89, -12.64], [6.157, 3.555, -12.64], [3.077, 1.779, -10.412], [7.692, 4.443, -10.413], [4.615, 4.443, -10.412], [6.153, 1.779, -10.413], [1.539, 0.892, -9.766], [6.154, 3.556, -9.766], [4.615, 0.892, -9.767], [3.077, 3.556, -9.767], [1.54, 0.89, -7.863], [6.153, 3.554, -7.863], [3.077, 3.555, -7.863], [4.617, 0.889, -7.863], [0.002, 0.002, -7.256], [7.692, 2.666, -7.256], [6.155, 5.33, -7.255], [4.615, 2.665, -7.257], [0.0, 0.001, -5.349], [1.54, 2.666, -5.349], [6.153, 5.33, -5.348], [4.616, 2.666, -5.349], [4.615, 0.889, -4.725], [6.154, 3.554, -4.724], [1.538, 0.889, -4.724], [3.078, 3.554, -4.724], [4.615, 0.888, -2.831], [6.153, 3.553, -2.831], [1.538, 0.888, -2.831], [3.077, 3.553, -2.831], [3.077, 1.776, -2.204], [4.615, 4.441, -2.204], [6.153, 1.776, -2.204], [7.692, 4.441, -2.204], [3.077, 1.776, -0.317], [4.615, 4.441, -0.317], [6.153, 1.776, -0.317], [7.692, 4.441, -0.317], [0.0, 0.0, 0.307], [1.538, 2.664, 0.307], [6.153, 5.329, 0.307], [4.615, 2.664, 0.307], [0.0, 0.0, 2.2], [1.538, 2.664, 2.2], [6.153, 5.329, 2.2], [4.615, 2.664, 2.2], [3.077, 1.776, 2.831], [4.615, 4.441, 2.831], [6.153, 1.776, 2.831], [7.692, 4.441, 2.831], [3.076, 1.774, 4.715], [4.613, 4.438, 4.714], [6.151, 1.774, 4.714], [7.69, 4.439, 4.715], [4.614, 0.886, 5.349], [6.152, 3.55, 5.35], [1.537, 0.886, 5.348], [3.075, 3.55, 5.349], [1.537, 0.885, 7.224], [6.152, 3.55, 7.225], [4.614, 0.885, 7.225], [3.076, 3.55, 7.225], [1.538, 2.661, 7.864], [3.075, -0.003, 7.864], [4.614, 2.661, 7.863], [-0.001, -0.003, 7.863], [6.154, 5.325, 9.741], [7.692, 2.661, 9.741], [4.616, 2.661, 9.741], [0.001, -0.004, 9.741], [4.616, 0.884, 10.431], [3.077, 3.548, 10.431], [1.539, 0.884, 10.433], [6.154, 3.548, 10.433], [7.693, 4.439, 12.026], [3.078, 1.775, 12.026], [6.155, 1.774, 12.027], [4.616, 4.439, 12.027], [1.546, 2.642, 14.606], [3.084, -0.022, 14.606], [0.008, -0.023, 14.607], [4.622, 2.642, 14.607], [7.697, 4.416, 17.227], [3.082, 1.752, 17.227], [6.158, 1.751, 17.229], [4.62, 4.416, 17.229], [3.075, -0.03, 19.863], [1.537, 2.635, 19.863]]}, "structure_relaxed_in_r2scan": {"lattice_angstrom": [[6.153, 0.0, 0.0], [3.077, 5.329, 0.0], [-1.571, 0.849, 35.099]], "species": ["Mg", "Mg", "Mg", "Mg", "Mg", "Mg", "Si", "Si", "Si", "Si", "C", "C", "C", "C", "Si", "Si", "Si", "Si", "C", "C", "C", "C", "Si", "Si", "Si", "Si", "C", "C", "C", "C", "Si", "Si", "Si", "Si", "C", "C", "C", "C", "Si", "Si", "Si", "Si", "C", "C", "C", "C", "Si", "Si", "Si", "Si", "C", "C", "C", "C", "Si", "Si", "Si", "Si", "C", "C", "C", "C", "Si", "Si", "Si", "Si", "C", "C", "C", "C", "Si", "Si", "Si", "Si", "C", "C", "C", "C", "Mg", "Mg", "Mg", "Mg", "Mg", "Mg", "Mg", "Mg", "Mg", "Mg", "Mg", "Mg", "Mg", "Mg"], "cartesian_positions_angstrom": [[4.647, 4.463, -15.302], [6.186, 1.798, -15.302], [3.081, 3.556, -12.709], [4.619, 0.892, -12.709], [1.542, 0.892, -12.709], [6.157, 3.556, -12.709], [3.075, 1.775, -10.4], [7.69, 4.44, -10.4], [4.613, 4.44, -10.4], [6.152, 1.775, -10.4], [1.537, 0.887, -9.759], [6.152, 3.552, -9.759], [4.614, 0.887, -9.759], [3.075, 3.552, -9.759], [1.537, 0.887, -7.866], [6.152, 3.552, -7.866], [3.075, 3.552, -7.866], [4.614, 0.887, -7.866], [-0.001, -0.001, -7.247], [7.69, 2.664, -7.247], [6.152, 5.328, -7.247], [4.614, 2.664, -7.247], [-0.001, -0.001, -5.35], [1.538, 2.664, -5.35], [6.152, 5.328, -5.35], [4.614, 2.664, -5.35], [4.614, 0.888, -4.721], [6.153, 3.552, -4.721], [1.538, 0.888, -4.721], [3.076, 3.552, -4.721], [4.615, 0.888, -2.831], [6.153, 3.553, -2.831], [1.538, 0.888, -2.831], [3.077, 3.553, -2.831], [3.077, 1.776, -2.204], [4.615, 4.441, -2.204], [6.153, 1.776, -2.204], [7.692, 4.441, -2.204], [3.077, 1.776, -0.317], [4.615, 4.441, -0.317], [6.153, 1.776, -0.317], [7.692, 4.441, -0.317], [0.0, 0.0, 0.307], [1.538, 2.664, 0.307], [6.153, 5.329, 0.307], [4.615, 2.664, 0.307], [0.0, 0.0, 2.2], [1.538, 2.664, 2.2], [6.153, 5.329, 2.2], [4.615, 2.664, 2.2], [3.077, 1.776, 2.831], [4.615, 4.441, 2.831], [6.153, 1.776, 2.831], [7.692, 4.441, 2.831], [3.077, 1.776, 4.719], [4.615, 4.44, 4.719], [6.154, 1.776, 4.719], [7.692, 4.44, 4.719], [4.615, 0.888, 5.348], [6.154, 3.552, 5.349], [1.538, 0.888, 5.348], [3.077, 3.552, 5.348], [1.539, 0.887, 7.235], [6.154, 3.552, 7.236], [4.615, 0.887, 7.236], [3.077, 3.552, 7.235], [1.539, 2.664, 7.861], [3.077, -0.001, 7.861], [4.615, 2.664, 7.861], [0.0, -0.001, 7.861], [6.154, 5.328, 9.752], [7.692, 2.663, 9.752], [4.616, 2.663, 9.752], [0.001, -0.001, 9.752], [4.616, 0.887, 10.424], [3.078, 3.551, 10.423], [1.539, 0.887, 10.423], [6.154, 3.551, 10.424], [7.694, 4.438, 12.046], [3.078, 1.774, 12.046], [6.155, 1.774, 12.046], [4.617, 4.438, 12.046], [1.539, 2.655, 14.606], [3.077, -0.009, 14.606], [0.0, -0.009, 14.606], [4.616, 2.655, 14.606], [7.691, 4.426, 17.206], [3.076, 1.762, 17.206], [6.153, 1.762, 17.206], [4.615, 4.426, 17.206], [3.077, -0.017, 19.798], [1.538, 2.647, 19.798]]}}, {"contact_face": "(0001)", "contact_strains_percent": [-3.3, -3.3], "area_angstrom2": 24.6, "formula": "C27Mg21Si27", "electron_barrier_eV": 0.82, "hole_barrier_eV": 2.09, "interface_energy_J_per_m2": 1.02, "rough_electron_barrier_at_the_opposite_face_eV": 0.77, "k_mesh": [6, 6, 1], "largest_force_eV_per_angstrom": 0.099, "relaxation_settled": true, "thickest_mixed_layer_angstrom": 0.0, "contact_atoms": 21, "contact_atoms_over_3.6_angstrom_from_the_semiconductors": 15, "structure_from_the_learned_potential": {"lattice_angstrom": [[4.615, 2.664, 0.0], [-4.615, 2.664, 0.0], [-1.548, 0.85, 40.404]], "species": ["Mg", "Mg", "Mg", "Mg", "Mg", "Mg", "Si", "Si", "Si", "C", "C", "C", "Si", "Si", "Si", "C", "C", "C", "Si", "Si", "Si", "C", "C", "C", "Si", "Si", "Si", "C", "C", "C", "Si", "Si", "Si", "C", "C", "C", "Si", "Si", "Si", "C", "C", "C", "Si", "Si", "Si", "C", "C", "C", "Si", "Si", "Si", "C", "C", "C", "Si", "Si", "Si", "C", "C", "C", "Mg", "Mg", "Mg", "Mg", "Mg", "Mg", "Mg", "Mg", "Mg", "Mg", "Mg", "Mg", "Mg", "Mg", "Mg"], "cartesian_positions_angstrom": [[-1.533, 4.446, -15.281], [1.543, 4.446, -15.281], [0.005, 1.782, -15.281], [-1.536, 0.89, -12.64], [-3.074, 3.554, -12.64], [0.003, 3.554, -12.64], [-0.0, 1.778, -10.413], [1.538, 4.443, -10.412], [3.076, 1.778, -10.412], [0.0, 3.556, -9.766], [3.077, 3.556, -9.766], [1.539, 0.891, -9.766], [3.076, 3.553, -7.863], [-0.001, 3.554, -7.863], [-3.077, 3.554, -7.863], [1.538, 2.665, -7.256], [-0.0, 5.33, -7.256], [-1.539, 2.665, -7.256], [-1.537, 2.666, -5.348], [0.001, 0.001, -5.349], [1.54, 2.665, -5.349], [1.539, 0.888, -4.724], [3.077, 3.554, -4.724], [0.002, 3.553, -4.724], [1.538, 0.888, -2.831], [3.077, 3.553, -2.831], [0.0, 3.553, -2.831], [0.0, 1.776, -2.204], [1.538, 4.441, -2.204], [-1.538, 4.441, -2.204], [0.0, 1.776, -0.317], [1.538, 4.441, -0.317], [-1.538, 4.441, -0.317], [-1.538, 2.664, 0.307], [0.0, 0.0, 0.307], [1.538, 2.664, 0.307], [-1.538, 2.664, 2.2], [0.0, 0.0, 2.2], [1.538, 2.664, 2.2], [0.0, 1.776, 2.831], [1.538, 4.441, 2.831], [-1.538, 4.441, 2.831], [-0.0, 1.774, 4.714], [1.538, 4.438, 4.714], [-1.539, 4.438, 4.714], [1.538, 0.886, 5.349], [3.077, 3.55, 5.348], [-0.0, 3.55, 5.349], [-1.539, 0.884, 7.224], [1.538, 0.885, 7.225], [-0.001, 3.549, 7.225], [-0.001, -0.004, 7.864], [1.538, 2.661, 7.864], [-1.539, 2.661, 7.864], [1.54, 2.661, 9.741], [-1.537, 2.661, 9.741], [-4.614, 2.661, 9.741], [0.001, 3.549, 10.432], [-1.537, 0.885, 10.432], [1.539, 0.885, 10.432], [-3.075, 1.775, 12.027], [3.078, 1.775, 12.027], [0.002, 1.775, 12.027], [-1.531, 2.642, 14.607], [1.546, 2.642, 14.607], [0.008, 5.307, 14.607], [0.005, 1.751, 17.225], [1.543, 4.416, 17.225], [-1.534, 4.416, 17.225], [-1.535, 2.637, 19.851], [0.003, 5.302, 19.851], [1.541, 2.637, 19.851], [-0.0, 1.747, 22.483], [1.538, 4.412, 22.483], [-1.539, 4.412, 22.483]]}, "structure_relaxed_in_r2scan": {"lattice_angstrom": [[4.615, 2.664, 0.0], [-4.615, 2.664, 0.0], [-1.55, 0.846, 40.387]], "species": ["Mg", "Mg", "Mg", "Mg", "Mg", "Mg", "Si", "Si", "Si", "C", "C", "C", "Si", "Si", "Si", "C", "C", "C", "Si", "Si", "Si", "C", "C", "C", "Si", "Si", "Si", "C", "C", "C", "Si", "Si", "Si", "C", "C", "C", "Si", "Si", "Si", "C", "C", "C", "Si", "Si", "Si", "C", "C", "C", "Si", "Si", "Si", "C", "C", "C", "Si", "Si", "Si", "C", "C", "C", "Mg", "Mg", "Mg", "Mg", "Mg", "Mg", "Mg", "Mg", "Mg", "Mg", "Mg", "Mg", "Mg", "Mg", "Mg"], "cartesian_positions_angstrom": [[-1.528, 4.456, -15.349], [1.548, 4.456, -15.349], [0.01, 1.792, -15.349], [-1.534, 0.904, -12.729], [-3.072, 3.569, -12.729], [0.004, 3.569, -12.729], [-0.0, 1.774, -10.401], [1.538, 4.438, -10.401], [3.076, 1.773, -10.401], [-0.0, 3.551, -9.758], [3.077, 3.551, -9.758], [1.538, 0.887, -9.758], [3.076, 3.552, -7.866], [-0.001, 3.552, -7.866], [-3.078, 3.552, -7.866], [1.538, 2.663, -7.246], [-0.001, 5.328, -7.246], [-1.539, 2.664, -7.246], [-1.538, 2.665, -5.35], [-0.0, 0.001, -5.35], [1.538, 2.665, -5.35], [1.538, 0.889, -4.72], [3.076, 3.553, -4.721], [0.0, 3.553, -4.721], [1.538, 0.888, -2.831], [3.077, 3.553, -2.831], [0.0, 3.553, -2.831], [0.0, 1.776, -2.204], [1.538, 4.441, -2.204], [-1.538, 4.441, -2.204], [0.0, 1.776, -0.317], [1.538, 4.441, -0.317], [-1.538, 4.441, -0.317], [-1.538, 2.664, 0.307], [0.0, 0.0, 0.307], [1.538, 2.664, 0.307], [-1.538, 2.664, 2.2], [0.0, 0.0, 2.2], [1.538, 2.664, 2.2], [0.0, 1.776, 2.831], [1.538, 4.441, 2.831], [-1.538, 4.441, 2.831], [0.001, 1.774, 4.718], [1.539, 4.438, 4.718], [-1.538, 4.438, 4.718], [1.539, 0.885, 5.348], [3.078, 3.55, 5.348], [0.001, 3.55, 5.348], [-1.538, 0.883, 7.235], [1.538, 0.883, 7.235], [0.0, 3.547, 7.235], [0.0, -0.006, 7.862], [1.538, 2.659, 7.862], [-1.538, 2.659, 7.862], [1.539, 2.657, 9.752], [-1.537, 2.657, 9.752], [-4.614, 2.657, 9.752], [0.001, 3.544, 10.424], [-1.537, 0.88, 10.424], [1.539, 0.88, 10.424], [-3.075, 1.772, 12.048], [3.078, 1.772, 12.048], [0.002, 1.772, 12.048], [-1.536, 2.656, 14.627], [1.541, 2.656, 14.627], [0.003, 5.32, 14.627], [0.003, 1.772, 17.216], [1.541, 4.436, 17.216], [-1.535, 4.436, 17.216], [-1.536, 2.647, 19.826], [0.003, 5.311, 19.826], [1.541, 2.647, 19.826], [0.001, 1.771, 22.438], [1.54, 4.435, 22.438], [-1.537, 4.435, 22.438]]}}, {"contact_face": "(0001)", "contact_strains_percent": [-3.3, -3.3], "area_angstrom2": 57.4, "formula": "C63Mg41Si63", "electron_barrier_eV": 1.04, "hole_barrier_eV": 1.87, "interface_energy_J_per_m2": 1.19, "rough_electron_barrier_at_the_opposite_face_eV": 0.76, "k_mesh": [4, 4, 1], "largest_force_eV_per_angstrom": 0.061, "relaxation_settled": true, "thickest_mixed_layer_angstrom": 0.0, "contact_atoms": 41, "contact_atoms_over_3.6_angstrom_from_the_semiconductors": 28, "structure_from_the_learned_potential": {"lattice_angstrom": [[6.153, 5.329, 0.0], [-7.692, 2.664, 0.0], [3.652, -0.586, 37.961]], "species": ["Mg", "Mg", "Mg", "Mg", "Mg", "Mg", "Mg", "Mg", "Mg", "Mg", "Mg", "Mg", "Mg", "Mg", "Si", "Si", "Si", "Si", "Si", "Si", "Si", "C", "C", "C", "C", "C", "C", "C", "Si", "Si", "Si", "Si", "Si", "Si", "Si", "C", "C", "C", "C", "C", "C", "C", "Si", "Si", "Si", "Si", "Si", "Si", "Si", "C", "C", "C", "C", "C", "C", "C", "Si", "Si", "Si", "Si", "Si", "Si", "Si", "C", "C", "C", "C", "C", "C", "C", "Si", "Si", "Si", "Si", "Si", "Si", "Si", "C", "C", "C", "C", "C", "C", "C", "Si", "Si", "Si", "Si", "Si", "Si", "Si", "C", "C", "C", "C", "C", "C", "C", "Si", "Si", "Si", "Si", "Si", "Si", "Si", "C", "C", "C", "C", "C", "C", "C", "Si", "Si", "Si", "Si", "Si", "Si", "Si", "C", "C", "C", "C", "C", "C", "C", "Si", "Si", "Si", "Si", "Si", "Si", "Si", "C", "C", "C", "C", "C", "C", "C", "Mg", "Mg", "Mg", "Mg", "Mg", "Mg", "Mg", "Mg", "Mg", "Mg", "Mg", "Mg", "Mg", "Mg", "Mg", "Mg", "Mg", "Mg", "Mg", "Mg", "Mg", "Mg", "Mg", "Mg", "Mg", "Mg", "Mg"], "cartesian_positions_angstrom": [[-0.98, 6.427, -15.512], [4.202, 5.571, -15.48], [0.875, 1.495, -15.439], [-3.856, 5.232, -15.411], [-1.492, 3.337, -15.391], [-4.346, 2.261, -15.385], [1.384, 4.497, -15.349], [-3.091, 3.557, -12.692], [0.008, 3.537, -12.682], [3.064, 3.59, -12.674], [1.531, 6.206, -12.669], [-6.104, 3.5, -12.637], [-1.5, 0.943, -12.637], [-1.593, 6.2, -12.62], [-4.613, 4.444, -10.416], [-3.077, 1.78, -10.416], [-1.54, 4.441, -10.414], [1.537, 4.442, -10.411], [0.004, 1.778, -10.412], [4.612, 4.446, -10.41], [-0.002, 7.104, -10.41], [3.076, 3.556, -9.767], [0.0, 3.556, -9.767], [1.539, 6.219, -9.768], [-6.151, 3.555, -9.766], [-3.076, 3.555, -9.767], [-1.537, 0.894, -9.765], [-1.54, 6.219, -9.764], [-3.077, 3.554, -7.865], [1.539, 6.219, -7.864], [3.077, 3.555, -7.864], [-0.0, 3.555, -7.863], [-6.152, 3.555, -7.864], [-1.538, 0.891, -7.863], [-1.539, 6.218, -7.863], [1.538, 2.667, -7.257], [3.077, 5.331, -7.256], [0.0, 5.331, -7.257], [6.154, 5.331, -7.257], [-1.538, 2.667, -7.256], [-3.077, 5.33, -7.256], [-4.614, 2.666, -7.257], [-4.614, 2.665, -5.349], [-3.076, 5.33, -5.349], [-1.537, 2.666, -5.349], [0.001, 5.33, -5.349], [0.001, 0.001, -5.349], [1.54, 2.665, -5.349], [3.078, 5.33, -5.349], [-6.152, 3.553, -4.725], [3.077, 3.553, -4.725], [-3.076, 3.553, -4.725], [-1.538, 6.218, -4.725], [-1.537, 0.889, -4.725], [0.001, 3.553, -4.725], [1.539, 6.217, -4.725], [-6.153, 3.553, -2.831], [3.077, 3.553, -2.831], [-3.077, 3.553, -2.831], [-1.538, 6.217, -2.831], [-1.538, 0.888, -2.831], [0.0, 3.553, -2.831], [1.538, 6.217, -2.831], [0.0, 1.776, -2.204], [1.538, 4.441, -2.204], [-4.615, 4.441, -2.204], [4.615, 4.441, -2.204], [-3.077, 1.776, -2.204], [-1.538, 4.441, -2.204], [0.0, 7.105, -2.204], [0.0, 1.776, -0.317], [1.538, 4.441, -0.317], [-4.615, 4.441, -0.317], [4.615, 4.441, -0.317], [-3.077, 1.776, -0.317], [-1.538, 4.441, -0.317], [0.0, 7.105, -0.317], [-4.615, 2.664, 0.307], [-3.077, 5.329, 0.307], [-1.538, 2.664, 0.307], [0.0, 5.329, 0.307], [0.0, 0.0, 0.307], [1.538, 2.664, 0.307], [3.077, 5.329, 0.307], [-4.615, 2.664, 2.2], [-3.077, 5.329, 2.2], [-1.538, 2.664, 2.2], [0.0, 5.329, 2.2], [0.0, 0.0, 2.2], [1.538, 2.664, 2.2], [3.077, 5.329, 2.2], [0.0, 1.776, 2.831], [1.538, 4.441, 2.831], [-4.615, 4.441, 2.831], [4.615, 4.441, 2.831], [-3.077, 1.776, 2.831], [-1.538, 4.441, 2.831], [0.0, 7.105, 2.831], [-0.003, 1.774, 4.718], [1.538, 4.438, 4.72], [-4.617, 4.44, 4.716], [4.615, 4.436, 4.718], [-3.077, 1.772, 4.716], [-1.536, 4.439, 4.716], [0.002, 7.105, 4.718], [-6.157, 3.553, 5.349], [3.076, 3.549, 5.352], [-3.077, 3.55, 5.338], [-1.534, 6.216, 5.349], [-1.54, 0.882, 5.349], [-0.001, 3.55, 5.352], [1.539, 6.215, 5.352], [-3.077, 3.549, 7.213], [-1.546, 0.875, 7.231], [-6.158, 3.559, 7.231], [-1.528, 6.212, 7.232], [1.538, 6.213, 7.237], [-0.001, 3.549, 7.237], [3.076, 3.548, 7.237], [-4.618, 2.674, 7.846], [-3.064, 5.32, 7.846], [-1.549, 2.651, 7.846], [-0.001, -0.004, 7.872], [1.536, 2.664, 7.875], [0.003, 5.324, 7.875], [3.073, 5.322, 7.875], [-4.615, 2.674, 9.721], [-3.064, 5.319, 9.721], [-1.549, 2.654, 9.721], [-7.691, 2.661, 9.758], [1.534, 2.701, 9.776], [0.039, 5.309, 9.776], [3.045, 5.301, 9.776], [-0.036, 3.532, 10.406], [3.11, 3.525, 10.406], [1.543, 6.254, 10.406], [-3.076, 3.549, 10.428], [-6.158, 3.561, 10.445], [-1.546, 0.874, 10.444], [-1.525, 6.212, 10.445], [-1.473, 4.453, 11.96], [-4.665, 4.488, 11.962], [-3.095, 1.709, 11.961], [-0.023, 1.853, 11.972], [0.081, 7.083, 11.972], [4.557, 4.378, 11.973], [1.525, 4.435, 14.162], [-0.93, 6.304, 14.654], [-1.32, 3.234, 14.654], [1.133, 1.376, 14.657], [-3.706, 5.238, 14.658], [-4.246, 2.171, 14.648], [4.37, 5.625, 14.655], [-5.956, 2.397, 17.274], [2.604, 5.809, 17.207], [-3.096, 3.54, 17.263], [-2.652, 6.585, 17.287], [-0.675, 1.632, 17.281], [-0.222, 4.671, 17.222], [2.176, 2.797, 17.226], [-4.866, 3.784, 19.888], [-2.441, 1.897, 19.878], [-1.993, 4.934, 19.913], [6.113, 5.313, 19.912], [0.421, 3.026, 19.896], [0.861, 6.062, 19.858], [3.273, 4.154, 19.89]]}, "structure_relaxed_in_r2scan": {"lattice_angstrom": [[6.153, 5.329, 0.0], [-7.692, 2.664, 0.0], [3.706, -0.563, 37.9]], "species": ["Mg", "Mg", "Mg", "Mg", "Mg", "Mg", "Mg", "Mg", "Mg", "Mg", "Mg", "Mg", "Mg", "Mg", "Si", "Si", "Si", "Si", "Si", "Si", "Si", "C", "C", "C", "C", "C", "C", "C", "Si", "Si", "Si", "Si", "Si", "Si", "Si", "C", "C", "C", "C", "C", "C", "C", "Si", "Si", "Si", "Si", "Si", "Si", "Si", "C", "C", "C", "C", "C", "C", "C", "Si", "Si", "Si", "Si", "Si", "Si", "Si", "C", "C", "C", "C", "C", "C", "C", "Si", "Si", "Si", "Si", "Si", "Si", "Si", "C", "C", "C", "C", "C", "C", "C", "Si", "Si", "Si", "Si", "Si", "Si", "Si", "C", "C", "C", "C", "C", "C", "C", "Si", "Si", "Si", "Si", "Si", "Si", "Si", "C", "C", "C", "C", "C", "C", "C", "Si", "Si", "Si", "Si", "Si", "Si", "Si", "C", "C", "C", "C", "C", "C", "C", "Si", "Si", "Si", "Si", "Si", "Si", "Si", "C", "C", "C", "C", "C", "C", "C", "Mg", "Mg", "Mg", "Mg", "Mg", "Mg", "Mg", "Mg", "Mg", "Mg", "Mg", "Mg", "Mg", "Mg", "Mg", "Mg", "Mg", "Mg", "Mg", "Mg", "Mg", "Mg", "Mg", "Mg", "Mg", "Mg", "Mg"], "cartesian_positions_angstrom": [[-0.979, 6.404, -15.47], [4.191, 5.556, -15.434], [0.88, 1.48, -15.43], [-3.852, 5.225, -15.383], [-1.5, 3.296, -15.363], [-4.375, 2.251, -15.364], [1.379, 4.473, -15.332], [-3.105, 3.553, -12.743], [0.003, 3.549, -12.717], [3.055, 3.604, -12.714], [1.531, 6.212, -12.716], [-6.079, 3.473, -12.688], [-1.476, 0.987, -12.675], [-1.624, 6.208, -12.657], [-4.618, 4.446, -10.412], [-3.073, 1.776, -10.413], [-1.536, 4.451, -10.41], [1.543, 4.447, -10.396], [-0.0, 1.78, -10.401], [4.619, 4.443, -10.397], [-0.001, 7.11, -10.405], [3.081, 3.556, -9.758], [0.002, 3.558, -9.763], [1.541, 6.222, -9.76], [-6.154, 3.558, -9.758], [-3.074, 3.556, -9.771], [-1.537, 0.889, -9.756], [-1.533, 6.222, -9.751], [-3.075, 3.555, -7.874], [1.541, 6.22, -7.868], [3.08, 3.554, -7.866], [0.002, 3.556, -7.868], [-6.152, 3.555, -7.868], [-1.536, 0.89, -7.865], [-1.535, 6.22, -7.863], [1.54, 2.667, -7.248], [3.078, 5.331, -7.247], [0.003, 5.331, -7.246], [6.155, 5.331, -7.244], [-1.537, 2.668, -7.25], [-3.074, 5.33, -7.248], [-4.613, 2.667, -7.25], [-4.614, 2.666, -5.352], [-3.076, 5.329, -5.351], [-1.538, 2.666, -5.351], [0.001, 5.33, -5.35], [0.001, 0.001, -5.349], [1.538, 2.666, -5.351], [3.077, 5.33, -5.35], [-6.152, 3.554, -4.722], [3.077, 3.554, -4.722], [-3.076, 3.553, -4.722], [-1.538, 6.218, -4.721], [-1.538, 0.889, -4.722], [0.0, 3.554, -4.722], [1.539, 6.218, -4.722], [-6.153, 3.553, -2.831], [3.077, 3.553, -2.831], [-3.077, 3.553, -2.831], [-1.538, 6.217, -2.831], [-1.538, 0.888, -2.831], [0.0, 3.553, -2.831], [1.538, 6.217, -2.831], [0.0, 1.776, -2.204], [1.538, 4.441, -2.204], [-4.615, 4.441, -2.204], [4.615, 4.441, -2.204], [-3.077, 1.776, -2.204], [-1.538, 4.441, -2.204], [0.0, 7.105, -2.204], [0.0, 1.776, -0.317], [1.538, 4.441, -0.317], [-4.615, 4.441, -0.317], [4.615, 4.441, -0.317], [-3.077, 1.776, -0.317], [-1.538, 4.441, -0.317], [0.0, 7.105, -0.317], [-4.615, 2.664, 0.307], [-3.077, 5.329, 0.307], [-1.538, 2.664, 0.307], [0.0, 5.329, 0.307], [0.0, 0.0, 0.307], [1.538, 2.664, 0.307], [3.077, 5.329, 0.307], [-4.615, 2.664, 2.2], [-3.077, 5.329, 2.2], [-1.538, 2.664, 2.2], [0.0, 5.329, 2.2], [0.0, 0.0, 2.2], [1.538, 2.664, 2.2], [3.077, 5.329, 2.2], [0.0, 1.776, 2.831], [1.538, 4.441, 2.831], [-4.615, 4.441, 2.831], [4.615, 4.441, 2.831], [-3.077, 1.776, 2.831], [-1.538, 4.441, 2.831], [0.0, 7.105, 2.831], [-0.003, 1.775, 4.719], [1.537, 4.44, 4.72], [-4.618, 4.441, 4.717], [4.614, 4.438, 4.719], [-3.079, 1.773, 4.717], [-1.538, 4.441, 4.717], [-0.001, 7.106, 4.719], [-6.158, 3.554, 5.347], [3.074, 3.551, 5.349], [-3.079, 3.552, 5.336], [-1.537, 6.217, 5.347], [-1.541, 0.883, 5.347], [-0.002, 3.552, 5.349], [1.537, 6.216, 5.349], [-3.08, 3.551, 7.216], [-1.548, 0.878, 7.235], [-6.161, 3.56, 7.236], [-1.531, 6.214, 7.235], [1.534, 6.214, 7.24], [-0.003, 3.55, 7.24], [3.073, 3.55, 7.24], [-4.622, 2.675, 7.841], [-3.068, 5.323, 7.841], [-1.552, 2.654, 7.84], [-0.004, -0.002, 7.869], [1.534, 2.666, 7.873], [-0.0, 5.325, 7.872], [3.07, 5.324, 7.872], [-4.619, 2.671, 9.721], [-3.073, 5.319, 9.722], [-1.555, 2.657, 9.72], [-7.698, 2.661, 9.761], [1.529, 2.698, 9.78], [0.028, 5.309, 9.779], [3.042, 5.302, 9.778], [-0.042, 3.532, 10.401], [3.105, 3.524, 10.402], [1.537, 6.253, 10.4], [-3.083, 3.549, 10.41], [-6.163, 3.558, 10.437], [-1.552, 0.879, 10.434], [-1.534, 6.212, 10.436], [-1.49, 4.453, 11.974], [-4.655, 4.466, 11.969], [-3.092, 1.704, 11.969], [-0.034, 1.854, 11.98], [0.076, 7.07, 11.98], [4.544, 4.367, 11.988], [1.506, 4.478, 14.119], [-0.948, 6.326, 14.676], [-1.33, 3.26, 14.664], [1.117, 1.407, 14.69], [-3.728, 5.264, 14.666], [-4.249, 2.2, 14.659], [4.364, 5.638, 14.658], [-5.946, 2.394, 17.31], [2.616, 5.797, 17.227], [-3.079, 3.538, 17.278], [-2.637, 6.576, 17.319], [-0.668, 1.618, 17.306], [-0.204, 4.663, 17.238], [2.185, 2.79, 17.258], [-4.822, 3.777, 19.887], [-2.404, 1.871, 19.866], [-1.937, 4.913, 19.894], [6.151, 5.302, 19.921], [0.457, 3.009, 19.887], [0.9, 6.044, 19.862], [3.306, 4.139, 19.89]]}}], "run_times": ["structure search with the learned potential PET-MAD, 3 runs (75 to 167 atoms): 333 to 825 s each on 16 vCPUs (AMD EPYC).", "r²SCAN relaxation in our DFT code, 3 runs (75 to 167 atoms): 67 to 97 s each on 16 vCPUs (AMD EPYC).", "r²SCAN single point in our DFT code (92 atoms): 143 s on 16 vCPUs (AMD EPYC).", "r²SCAN single point in our DFT code, 2 runs (75 to 167 atoms): 49 to 100 s each on 16 vCPUs (AMD EPYC, Intel Xeon)."]}